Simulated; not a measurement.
{"formula": "Li3TbDy2Se6", "space_group": "C2/m", "property": "effective masses", "method": {"name": "r²SCAN without spin–orbit coupling or phonons, as the bare bands' conductivity masses, averaged over each edge's carriers at 300 K", "program": "Our DFT code and BoltzTraP2 26.3.1", "known_error": "We have no test with 4f electrons in the core, and in our tests against HSE06 with spin–orbit coupling, r²SCAN's mean masses were 8% off for the electrons of 12 semiconductors and 13% off for the holes of nine, which were mostly too light."}, "notes": ["A carrier's mass is the harmonic mean over directions.", "The distance to the next band is the least at one k-point, among the states within 0.1 eV of the edge.", "Real 4f levels, which are left out, can lie within the gap, and then take the place of a band edge.", "Coordinates of k are in the reciprocal axes of the conventional cell.", "The remaining notes are on the crystal's structure and ground state.", "Tb and Dy are calculated as trivalent, with their 4f electrons held in the core, so those moments and levels are left out. Their PAW files are pslibrary's, regenerated with an added f projector that was set by agreement with VASP.", "The gap in r²SCAN is typically 20 to 30% too narrow, by our tests."], "structure": {"cell": {"a": 7.034, "b": 12.183, "c": 6.9, "beta": 109.87}, "sites": [["Li", "2a", 0, 0, 0], ["Li", "4g", 0, 0.333, 0], ["Tb", "2d", 0, 0.5, 0.5], ["Dy", "4h", 0, 0.1666, 0.5], ["Se", "4i", 0.2494, 0, 0.7517], ["Se", "8j", 0.2489, 0.1673, 0.2485]], "relaxed_in": "r²SCAN", "starting_structure": "a calculated one from the Alexandria database"}, "values": {"electron_mass_mₑ": 0.44, "electron_masses_by_direction_mₑ": {"along b": 0.41, "along a": 0.41, "normal to the ab plane": 0.54}, "electron_density_of_states_mass_mₑ": 1.1, "effective_density_of_conduction_states_at_300_K_per_cm3": 3.1e+19, "conduction_bottom_at": "zone-boundary point k = (0, 1, 0)", "distance_to_the_next_conduction_band_eV": 0.56, "hole_mass_mₑ": 0.76, "hole_masses_by_direction_mₑ": {"normal to the ab plane": 0.35, "along a": 1.9, "along b": 1.9}, "hole_density_of_states_mass_mₑ": 2.1, "effective_density_of_valence_states_at_300_K_per_cm3": 7.7e+19, "valence_top_at": "near k = (0.09, 0, −0.03)", "distance_to_the_next_valence_band_eV": 0.02}, "ground_state": {"method": "r²SCAN", "program": "our DFT code", "energy_above_hull_meV_per_atom": 0, "magnetic_order_without_4f_moments": "none"}, "run_times": {"this_property": ["Our DFT code, r²SCAN single point with band energies, 6 runs (12 atoms, 36 k-points): from 13 s (bands at 124 k-points) to 62 s (bands at 295 k-points) on 16 vCPUs, summing to 2.8 min.", "Our DFT code, r²SCAN single point with band energies (12 atoms, 36 k-points, bands at 1 k-point): 15 s on 4 vCPUs (Intel Xeon).", "BoltzTraP2, band interpolation and Boltzmann transport (12 atoms, 5 bands, 709 irreducible k-points): 23 s on 4 vCPUs (AMD EPYC).", "Together these used 47 vCPU-minutes."]}}